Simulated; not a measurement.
{"formula": "LuCoO3", "space_group": "Pnma", "property": "band gap", "method": {"name": "HSE06, without phonons or spin–orbit coupling, but for the values that name the coupling", "program": "dft", "known_error": "In our tests on eight compounds of Cr, Fe, Co or Ni without moments, HSE06's gap was always wider than the measured one, by 0.5 to 2.3 eV, about as much as it lay above plain r²SCAN's."}, "notes": ["If this gap lies between the filled and the empty d levels of Co, HSE06 may overstate it, since in pyrite it sets such levels over 1 eV farther apart than GW does (Zhang and Jiang, 2021, Front. Chem. 9, 747972).", "HSE06's band edges were sought on its k-mesh, at points where the ground state's bands lie at or near their edges, and where its own levels pointed to a narrower gap. So a place that symmetry doesn't fix is usually taken from those bands, and is only rough.", "Coordinates of k are in the reciprocal axes of the conventional cell.", "The remaining notes are on the crystal's structure and ground state.", "A real form can lie above another if it is made at high pressure or temperature. DFT can also misrank two forms, as r²SCAN puts rutile above anatase, and hcp Co above bcc."], "caution": "The crystal's structure or ground state is in some doubt; see the notes after the results.", "structure": {"cell": {"a": 5.397, "b": 7.287, "c": 5.059}, "sites": [["Lu", "4c", 0.0752, 0.25, 0.4783], ["Co", "4a", 0, 0, 0], ["O", "4c", 0.4664, 0.25, 0.6087], ["O", "8d", 0.1966, 0.5538, 0.6899]], "relaxed_in": "r²SCAN+U (U = 2.3 eV on Co)", "starting_structure": "a measured one from the Crystallography Open Database"}, "values": {"band_gap_eV": 3.23, "gap_type": "indirect", "valence_top_at": "zone-boundary point k = (0.5, 0, 0.5)", "conduction_bottom_at": "Γ", "least_direct_gap_eV": 3.28, "least_direct_gap_at": "near k = (0, 0.18, 0)", "band_gap_with_spin_orbit_eV": 3.21}, "ground_state": {"method": "r²SCAN+U", "program": "dft", "energy_above_hull_meV_per_atom": 24, "band_gap_eV": 1.93, "magnetic_order": "none"}, "notes_on_the_results": {"notes": ["The gap with spin–orbit coupling is HSE06's, less the 0.02 eV that the coupling takes from the gap in r²SCAN on this structure.", "The remaining notes are on the crystal's structure and ground state.", "The crystal lies 24 meV per atom above another structure of this formula, one from our own calculations in space group P2_1/m."]}, "run_times": {"this_property": ["HSE06 single point with band energies (20 atoms, 54 k-points, bands at 11 k-points): 48 s on 16 vCPUs (AMD EPYC).", "r²SCAN single point, 2 runs (20 atoms): 12 s (54 k-points) and 22 s (200 k-points) on 4 vCPUs (AMD EPYC).", "r²SCAN single point with band energies (20 atoms, 54 k-points, bands at 81 k-points): 11 s on 16 vCPUs (AMD EPYC).", "r²SCAN single point with band energies (20 atoms, 54 k-points, bands at 42 k-points): 18 s on 4 vCPUs (AMD EPYC).", "r²SCAN+SOC single point with band energies (20 atoms, 54 k-points, with a search for the band edges over many further k-points): 13 s on 16 vCPUs (AMD EPYC).", "Together these used 23 vCPU-minutes.", "Of these, the runs added for a hybrid functional (methods run: HSE06) used 13 vCPU-minutes.", "Of these, the runs added for a study of the band edges with spin–orbit coupling (methods run: r²SCAN, r²SCAN+SOC) used 9.9 vCPU-minutes.", "A calculation may also rest on runs that weren't added for it."]}}